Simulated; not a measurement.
{"material": "amorphous SiO₂/largely crystalline HfO₂ with an oxide layer of Pm, at 10.9×10¹⁴ cations/cm²", "family": "thinner and thicker dipole layers between amorphous silica and largely crystalline hafnia", "design": {"dopant": "Pm", "codopant": null, "share": 50, "cations": 12}, "added_cations_1e14_per_cm2": {"Pm": 10.88}, "method": "Learned potentials made this structure. NEP89 quenched the two films, and PET-MAD relaxed them, and then, with every mass set to 25 u, melted the middle of the stack at 5000 K, held it at 3200 K for 4.5 ps, cooled it to 1400 K in 9 ps and then to 100 K, and relaxed it. r²SCAN in our DFT code at 500 eV (PAW, Γ point, dipole correction) then relaxed it for up to 12 steps, towards 0.12 eV/Å. Atoms tagged 0 stayed where the potentials put them, and those tagged 2 moved as one body. The undoped stacks' and crystalline oxides' values were calculated beforehand in our DFT code, with the same PAW files. A threshold shift is the vacuum step of a blank, which is the same stack with a layer of HfO₂, less this stack's. The learned potential is poor for open 4f shells, so it melted La in place of Pm, and only the DFT relaxation tells the two apart. There Pm is trivalent, with its 4f electrons held in the core, so their levels are left out of the gap. The blank's layer has as many cations as this one. What HSE06 adds to the blank is taken from a blank with eight. No cell was tested for whether bonds still join the silica to the hafnia.", "check_against_measurements": "At this dose the method failed its check. With La, Al and Y, mean shifts from the blank were 0.37 V off, where predicting no shift gives 0.29, though the three came out in the measured order. From the stack with no layer, which wasn't the check's zero, they were 0.20 V off. The measured values were interpolated or scaled from other doses, and the other elements and quantities are unchecked at this one. No measured shift was compared for Pm.", "limits": "There is no silicon channel, gate metal or fixed charge, and the layer was put at the interface by hand. The potentials have no explicit long-range electrostatics. PET-MAD's energies favour large dipoles more than r²SCAN's do, so it probably exaggerates differences between layers. The slab's free faces can set its gap. The melt's height is fixed by an assumed volume for each oxide, which the added thickness mostly repeats.", "note": "This is one small glass. Its step scatters from glass to glass by 0.6 to 1.2 V, depending on the layer, so only the mean of many is a prediction. A state's shares are as our DFT code divides it among the atoms, and another division would give other shares.", "caution": "Some of these results are doubtful; see the notes after them.", "zero_of_the_shifts": "The blank only adds HfO₂ to HfO₂, which should shift nothing, yet its vacuum step lies 0.41 ± 0.05 V from that of the stack with no layer, for an unknown cause. So the zero of these shifts is unsure by about that much, and those from the blank were mostly more negative than the measured ones.", "threshold_shift_of_all_cells_V": {"mean": -0.833, "standard_error": 0.078, "cells": 128, "mean_from_the_stack_with_no_layer": -0.423}, "r2SCAN": {"vacuum_step_hafnia_less_silica_eV": 0.64, "slab_gap_eV": 3.364, "highest_filled_state_shares": {"Si": 0.0, "O": 0.95, "Hf": 0.04, "Pm": 0.0}, "lowest_empty_state_shares": {"Si": 0.14, "O": 0.67, "Hf": 0.01, "Pm": 0.18}, "threshold_shift_V": -2.401, "largest_force_left_eV_per_angstrom": 0.54, "dopants": {"Pm": {"effective_coordination_number": 5.42, "oxygen_bond_angstrom": 2.357, "share_of_its_oxygens_on_Si": 0.41, "share_of_its_oxygens_on_Hf": 0.56}}, "Si_O_Si_bridges": 41, "oxygens_on_one_Si": 14, "O_O_bonds": 0}, "structure_from_the_learned_potentials": {"cell_angstrom": [10.5, 10.5, 31.0], "elements": "Si O O Si O O O O O O O O O O Si O O O O Si O Si O Si O O O Si O O Si O Si Si O O O O O Si O O Si Si Si Si Si O O O O O O Si Si O O O Si Si Si Si O O O O O O Si Si O O O O Hf O O Hf Hf O O Hf O O O O O Hf Hf O O Hf Hf O O Hf O O O O O Hf O O O Hf Hf Hf O O Hf O O O Hf O O O O O O O O Hf O Hf Hf Hf Hf O O O O O O O O Hf Hf Hf Hf O O O Pm O O Pm Pm O Pm Pm O Pm O O Pm O O O O Pm O O O Pm O O Pm Pm O Pm O O", "tags": "100111110011010010000000101011011001100100010100000110010011110011111001221221222221111112221121211121212221121212221122112211212111221212221111111111111111111111111111111111", "positions_angstrom": [[5.345, 5.01, 9.918], [6.033, 1.217, 6.389], [3.886, 8.082, 8.705], [3.329, 3.158, 11.204], [10.23, 7.797, 14.636], [4.462, 8.116, 16.098], [7.725, 9.729, 10.178], [6.576, 4.052, 10.404], [4.447, 2.524, 8.116], [1.002, 2.716, 5.352], [4.373, 2.763, 12.372], [8.105, 2.186, 11.605], [8.086, 0.843, 8.075], [1.552, 7.702, 9.893], [3.244, 1.565, 8.645], [6.092, 9.52, 7.921], [1.924, 3.335, 11.984], [9.304, 9.105, 8.124], [6.905, 5.936, 6.117], [1.547, 9.244, 5.956], [5.449, 5.414, 8.368], [9.769, 4.477, 8.585], [0.288, 3.91, 7.484], [2.596, 6.413, 6.079], [6.558, 0.161, 12.389], [10.462, 9.365, 5.677], [9.133, 10.41, 12.546], [6.982, 0.121, 7.091], [4.6, 4.961, 15.465], [3.904, 4.362, 10.283], [2.14, 1.703, 5.967], [8.619, 4.69, 12.05], [5.377, 7.041, 12.212], [4.805, 9.402, 8.892], [7.857, 9.764, 6.023], [9.031, 3.457, 9.588], [5.942, 6.055, 13.348], [8.753, 5.523, 7.894], [1.642, 5.239, 5.481], [0.323, 6.873, 15.834], [5.622, 3.816, 6.216], [9.032, 7.354, 6.06], [8.516, 5.862, 6.33], [7.938, 1.023, 12.719], [4.952, 2.414, 6.565], [10.26, 9.807, 11.494], [9.152, 8.893, 6.488], [4.192, 6.049, 6.059], [2.104, 0.169, 5.415], [2.278, 7.878, 5.374], [9.487, 4.816, 5.469], [2.978, 1.905, 10.187], [10.074, 0.131, 10.079], [5.515, 5.344, 6.732], [2.284, 7.912, 8.456], [5.167, 9.537, 10.454], [2.138, 6.531, 7.634], [2.01, 1.713, 7.603], [8.818, 10.28, 9.109], [2.943, 8.727, 16.182], [0.392, 6.806, 10.643], [8.076, 3.676, 10.916], [3.814, 0.082, 8.483], [1.738, 9.137, 7.559], [10.458, 5.606, 9.651], [7.651, 1.593, 14.176], [5.406, 6.392, 10.74], [1.916, 7.396, 16.011], [6.556, 9.515, 11.242], [0.465, 4.179, 5.894], [3.65, 2.209, 5.617], [6.682, 8.117, 12.06], [7.333, 10.066, 25.582], [2.085, 3.054, 25.599], [7.582, 8.259, 21.497], [2.085, 10.059, 25.587], [4.528, 6.552, 25.648], [2.449, 8.318, 21.475], [5.957, 3.055, 24.107], [9.772, 3.058, 25.645], [7.332, 3.062, 25.575], [0.712, 10.06, 24.115], [9.774, 6.562, 25.639], [8.729, 9.969, 21.714], [6.249, 6.589, 21.882], [6.468, 4.686, 19.735], [1.037, 4.834, 19.999], [8.062, 1.333, 18.275], [7.496, 4.811, 21.46], [2.085, 6.562, 25.598], [4.528, 3.049, 25.643], [0.714, 3.061, 24.124], [2.336, 4.775, 21.56], [6.466, 8.635, 19.784], [10.098, 4.809, 23.83], [4.957, 10.066, 20.371], [2.121, 8.307, 23.635], [0.972, 3.016, 21.959], [3.538, 10.101, 21.882], [3.688, 0.995, 19.761], [7.369, 8.309, 23.63], [10.27, 6.556, 20.435], [10.096, 8.311, 23.824], [3.4, 6.441, 21.38], [2.124, 4.812, 23.642], [8.627, 8.31, 25.212], [3.377, 1.302, 25.22], [7.526, 1.396, 21.576], [7.172, 10.449, 17.05], [7.371, 4.817, 23.626], [2.426, 1.328, 21.44], [4.528, 10.052, 25.646], [8.764, 6.536, 21.774], [9.774, 10.06, 25.638], [8.624, 1.31, 25.209], [7.368, 1.31, 23.624], [8.768, 3.181, 21.686], [3.757, 8.552, 19.91], [10.096, 1.313, 23.825], [4.841, 1.303, 23.824], [1.002, 10.116, 21.925], [7.092, 8.099, 15.049], [4.846, 4.806, 23.832], [3.377, 8.302, 25.221], [6.274, 3.014, 21.966], [5.846, 6.558, 15.666], [8.624, 4.809, 25.212], [10.174, 9.991, 20.324], [5.958, 10.055, 24.113], [2.762, 9.605, 14.794], [6.51, 1.09, 19.734], [0.958, 6.552, 22.036], [2.121, 1.314, 23.636], [4.845, 8.303, 23.83], [0.997, 1.321, 19.93], [7.334, 6.561, 25.591], [9.057, 4.937, 19.831], [0.715, 6.56, 24.121], [5.963, 6.556, 24.118], [3.38, 4.803, 25.226], [10.191, 3.129, 20.256], [6.22, 10.11, 21.99], [8.994, 1.343, 20.144], [2.951, 2.608, 17.504], [5.872, 3.476, 14.189], [9.655, 2.773, 18.156], [0.97, 8.288, 20.08], [8.341, 6.817, 13.531], [0.28, 4.012, 13.31], [9.659, 10.302, 18.239], [8.137, 4.686, 17.624], [2.631, 4.594, 16.648], [7.502, 5.276, 15.232], [1.894, 8.004, 13.239], [9.965, 8.143, 11.257], [9.925, 6.792, 17.166], [4.809, 2.974, 19.11], [0.815, 6.17, 12.074], [6.913, 2.786, 17.482], [9.014, 8.158, 19.877], [2.571, 9.626, 17.416], [5.032, 6.622, 19.592], [1.187, 9.986, 12.199], [3.826, 5.06, 18.449], [4.688, 1.602, 14.852], [2.732, 1.282, 13.619], [1.3, 2.516, 14.713], [3.437, 3.174, 21.176], [1.41, 1.055, 17.619], [8.16, 8.452, 17.706], [0.567, 5.382, 15.199], [5.961, 10.274, 15.184], [6.586, 6.597, 17.496], [4.048, 7.785, 12.633]]}, "structure_after_r2SCAN": {"cell_angstrom": [10.5, 10.5, 31.0], "elements": "Si O O Si O O O O O O O O O O Si O O O O Si O Si O Si O O O Si O O Si O Si Si O O O O O Si O O Si Si Si Si Si O O O O O O Si Si O O O Si Si Si Si O O O O O O Si Si O O O O Hf O O Hf Hf O O Hf O O O O O Hf Hf O O Hf Hf O O Hf O O O O O Hf O O O Hf Hf Hf O O Hf O O O Hf O O O O O O O O Hf O Hf Hf Hf Hf O O O O O O O O Hf Hf Hf Hf O O O Pm O O Pm Pm O Pm Pm O Pm O O Pm O O O O Pm O O O Pm O O Pm Pm O Pm O O", "tags": "100111110011010010000000101011011001100100010100000110010011110011111001221221222221111112221121211121212221121212221122112211212111221212221111111111111111111111111111111111", "positions_angstrom": [[5.413, 4.986, 9.911], [6.033, 1.217, 6.389], [3.886, 8.082, 8.705], [3.466, 3.108, 11.219], [10.347, 7.589, 14.386], [4.629, 8.255, 15.9], [7.763, 9.7, 10.166], [6.722, 4.155, 10.388], [4.447, 2.524, 8.116], [1.002, 2.716, 5.352], [4.535, 2.625, 12.31], [7.981, 2.044, 11.404], [8.086, 0.843, 8.075], [1.578, 7.695, 9.896], [3.244, 1.565, 8.645], [6.092, 9.52, 7.921], [2.102, 3.336, 12.05], [9.304, 9.105, 8.124], [6.905, 5.936, 6.117], [1.547, 9.244, 5.956], [5.449, 5.414, 8.368], [9.769, 4.477, 8.585], [0.288, 3.91, 7.484], [2.596, 6.413, 6.079], [6.622, 0.006, 12.425], [10.462, 9.365, 5.677], [9.211, 10.445, 12.492], [6.982, 0.121, 7.091], [4.791, 5.053, 15.69], [4.009, 4.28, 10.257], [2.14, 1.703, 5.967], [8.842, 4.46, 12.08], [5.424, 6.934, 12.172], [4.805, 9.402, 8.892], [7.857, 9.764, 6.023], [9.088, 3.404, 9.553], [6.034, 5.926, 13.262], [8.753, 5.523, 7.894], [1.642, 5.239, 5.481], [0.55, 6.814, 15.618], [5.622, 3.816, 6.216], [9.032, 7.354, 6.06], [8.516, 5.862, 6.33], [7.956, 0.997, 12.631], [4.952, 2.414, 6.565], [10.31, 9.806, 11.451], [9.152, 8.893, 6.488], [4.192, 6.049, 6.059], [2.104, 0.169, 5.415], [2.278, 7.878, 5.374], [9.487, 4.816, 5.469], [2.994, 1.89, 10.19], [10.116, 0.132, 10.036], [5.515, 5.344, 6.732], [2.284, 7.912, 8.456], [5.2, 9.526, 10.448], [2.138, 6.531, 7.634], [2.01, 1.713, 7.603], [8.834, 10.29, 9.107], [3.093, 8.867, 15.855], [0.416, 6.788, 10.63], [8.157, 3.585, 10.907], [3.814, 0.082, 8.483], [1.738, 9.137, 7.559], [10.448, 5.62, 9.625], [7.683, 1.647, 14.043], [5.356, 6.387, 10.672], [2.088, 7.503, 15.72], [6.6, 9.424, 11.216], [0.465, 4.179, 5.894], [3.65, 2.209, 5.617], [6.746, 7.985, 11.938], [7.772, 10.19, 24.827], [2.524, 3.178, 24.844], [8.07, 8.428, 20.791], [2.524, 10.183, 24.832], [4.967, 6.676, 24.893], [2.855, 8.431, 20.748], [6.396, 3.179, 23.353], [10.211, 3.182, 24.89], [7.771, 3.186, 24.82], [1.151, 10.184, 23.36], [10.213, 6.686, 24.884], [9.197, 10.145, 20.97], [6.725, 6.702, 21.158], [6.905, 4.738, 19.06], [1.438, 4.967, 19.081], [8.33, 1.436, 17.53], [7.991, 4.902, 20.777], [2.524, 6.686, 24.843], [4.968, 3.173, 24.888], [1.153, 3.185, 23.369], [2.856, 4.941, 20.67], [6.906, 8.749, 19.099], [10.537, 4.933, 23.075], [5.35, 10.161, 19.658], [2.56, 8.431, 22.88], [1.397, 3.207, 21.155], [3.961, 10.186, 21.161], [4.117, 1.114, 19.096], [7.808, 8.433, 22.875], [10.674, 6.699, 19.615], [10.535, 8.435, 23.069], [3.883, 6.662, 20.922], [2.563, 4.936, 22.887], [9.066, 8.434, 24.457], [3.816, 1.426, 24.466], [7.937, 1.507, 20.839], [7.306, 10.47, 16.554], [7.81, 4.941, 22.871], [2.825, 1.426, 20.712], [4.967, 10.176, 24.891], [9.215, 6.691, 21.013], [10.213, 10.184, 24.883], [9.063, 1.434, 24.454], [7.807, 1.434, 22.869], [9.211, 3.236, 21.042], [4.193, 8.612, 19.169], [10.536, 1.437, 23.07], [5.28, 1.427, 23.069], [1.417, 10.234, 21.159], [7.253, 8.126, 14.722], [5.285, 4.93, 23.078], [3.816, 8.426, 24.466], [6.695, 3.134, 21.2], [5.993, 6.632, 15.436], [9.063, 4.933, 24.458], [10.613, 10.133, 19.538], [6.398, 10.179, 23.358], [3.028, 9.566, 14.355], [6.861, 1.25, 19.026], [1.386, 6.616, 21.204], [2.56, 1.438, 22.881], [5.284, 8.427, 23.075], [1.35, 1.444, 19.178], [7.773, 6.685, 24.836], [9.472, 4.984, 19.219], [1.154, 6.684, 23.366], [6.402, 6.68, 23.363], [3.819, 4.927, 24.471], [10.584, 3.209, 19.576], [6.661, 10.226, 21.246], [9.346, 1.495, 19.355], [3.11, 2.914, 17.128], [5.988, 3.321, 14.614], [9.904, 2.91, 17.357], [1.394, 8.41, 19.312], [8.418, 6.723, 13.315], [0.465, 3.949, 13.361], [9.907, 10.465, 17.437], [8.355, 4.782, 17.189], [2.766, 4.972, 16.948], [7.762, 5.349, 14.998], [1.954, 7.999, 13.051], [9.99, 8.132, 11.227], [10.2, 6.794, 16.985], [5.19, 3.074, 18.693], [0.874, 6.133, 12.028], [7.058, 2.909, 16.705], [9.44, 8.351, 19.165], [2.57, 9.961, 16.865], [5.528, 6.736, 19.239], [1.273, 9.952, 12.088], [4.055, 5.1, 18.773], [4.686, 1.485, 14.787], [2.892, 1.232, 13.41], [1.265, 2.191, 14.533], [3.877, 3.198, 20.659], [1.456, 1.434, 16.8], [8.397, 8.566, 17.148], [0.94, 5.302, 15.149], [5.975, 10.156, 14.88], [6.888, 6.73, 17.161], [4.109, 7.651, 12.649]]}, "notes_on_the_results": {"known_limit": "Where our DFT code holds a lanthanide's 4f shell in the core, it uses pslibrary's PAW files with an added f projector. That projector was set by agreement with VASP, so a repeat in VASP isn't wholly independent. "}, "run_times": ["melt and quench of 2 cells with the learned potential PET-MAD, 64 runs (174 atoms): 4,081 to 6,000 s each on 4 vCPUs (AMD EPYC).", "r²SCAN relaxation in our DFT code, 128 runs (174 atoms): 169 to 997 s each on 16 vCPUs (AMD EPYC, Intel Xeon).", "HSE06 single point in our DFT code, 4 runs (174 atoms): 548 to 1,548 s each on 16 vCPUs (AMD EPYC, Intel Xeon)."]}